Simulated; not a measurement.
{"formula": "Ti6MoIn", "space_group": "R-3m", "property": "relaxed structure and formation energy", "method": {"name": "r²SCAN", "program": "dft", "known_error": "On alloys and other crystals with few anions or none in our tests, it missed measured formation enthalpies by 0.05 eV per atom and volumes by 1.5% on average. Its competing phases and elements may have used any of our builds. Put on one zero, their energies agreed within 0.13 meV per atom in nine of ten, but about one magnetic run in fifty ended in another state."}, "notes": ["The hull is built from a list of measured and predicted phases of these elements, in the same method. Most of those were relaxed by a learned potential and then loosely by DFT, which in a few left the potential's cell as it was.", "In our tests the cohesive energies of 22 transition metals missed by 0.4 eV per atom on average, and a compound carries its elements' errors in proportion.", "The states at the Fermi level are averaged over about 0.1 eV.", "A label such as Ti1 counts that element's sites, in the structure's order.", "The formation energy is relative to ω-Ti (lower in r²SCAN than its usual form), bcc Mo and tetragonal In.", "Our list of phases has no other structure of this formula, so none was compared.", "r²SCAN can give a metal moments that are too large, or that the real one lacks, and can choose the wrong order."], "values": {"formation_energy_eV_per_atom": -0.124, "energy_above_hull_meV_per_atom": 23, "cohesive_energy_eV_per_atom": 4.64, "band_gap_eV": 0.0, "states_at_fermi_level_per_eV_per_atom": 0.87, "unenhanced_sommerfeld_coefficient_mJ_per_K2_per_mol_of_atoms": 2.05, "density_g_per_cm3": 5.86, "volume_Å3_per_atom": 17.65, "magnetic_order": "antiferromagnetic", "kind_of_order_is_decided_in_this_method": true, "net_moment_μB_per_formula_unit": 0.0, "dimensions_of_bonding": 3, "is_polar": false, "nearest_neighbours_Å": {"Ti–Mo": 2.61, "Ti–Ti": 2.7, "Ti–In": 2.92}, "neighbours": {"Ti1": "1 Mo at 2.61 Å, 7 Ti (3 at 2.77, 1 at 2.98 and 3 at 3.26 Å) and 3 In at 2.92 Å", "Ti2": "8 Ti at 2.70 to 2.98 Å, 3 In at 3.25 Å and 3 Mo at 3.31 Å", "Ti3": "10 Ti at 2.70 to 3.26 Å, 3 Mo at 2.79 Å and 1 In at 3.01 Å", "Mo": "14 Ti (2 at 2.61, 6 at 2.79 and 6 at 3.31 Å)", "In": "14 Ti (6 at 2.92, 2 at 3.01 and 6 at 3.25 Å)"}, "lowest_mixture_of_other_formulas": [{"formula": "Ti2MoIn", "space_group": "P4/mmm", "share_of_atoms": 0.5, "formation_energy_eV_per_atom": -0.294, "structure_is_from": "OQMD"}, {"formula": "Ti", "share_of_atoms": 0.5}], "energy_above_that_mixture_meV_per_atom": 23}, "structure": {"cell": {"a": 4.652, "c": 22.607}, "sites": [["Ti", "6c", 0, 0, 0.1156], ["Ti", "6c", 0, 0, 0.2475], ["Ti", "6c", 0, 0, 0.3669], ["Mo", "3a", 0, 0, 0], ["In", "3b", 0, 0, 0.5]], "relaxed_in": "r²SCAN", "before_relaxation": {"source": "a calculated one from the Alexandria database", "space_group": "R-3m", "cell": {"a": 4.66, "c": 22.315}, "sites": [["Ti", "6c", 0, 0, 0.1164], ["Ti", "6c", 0, 0, 0.2485], ["Ti", "6c", 0, 0, 0.3681], ["Mo", "3a", 0, 0, 0], ["In", "3b", 0, 0, 0.5]]}}, "notes_on_the_results": {"notes": ["DFT reaches this structure both by itself and after a learned potential has taken the relaxation's first steps. No distortion of lower symmetry was looked for, except any that an order of spins or orbitals brings, so the crystal may be unstable against one."]}, "run_times": {"relaxation_and_ground_state": ["The learned potential PET-MAD, first guess at the structure, which DFT may not use (8 atoms): 9 s on 4 vCPUs (AMD EPYC).", "r²SCAN single point, 10 runs (8 atoms): from 6 s (338 k-points, light settings) to 44 s (338 k-points, spin-polarised, light settings) on 4 vCPUs, summing to 4.0 min.", "r²SCAN single point, 14 runs (spin-polarised): from 7 s (16 atoms, 169 k-points, light settings) to 56 s (16 atoms, 196 k-points, light settings) on 16 vCPUs, summing to 4.9 min.", "r²SCAN relaxation, 3 runs (spin-polarised): from 17 s to 19 s (both of those: 16 atoms, 128 k-points, 7 steps) on 16 vCPUs (AMD EPYC), summing to 55 s.", "r²SCAN relaxation (8 atoms, 108 k-points, spin-polarised, 5 steps): 20 s on 4 vCPUs (Intel Xeon).", "r²SCAN single point (8 atoms, 64 k-points, spin-polarised): 10 s on 4 vCPUs (AMD EPYC).", "r²SCAN single point with band energies (16 atoms, 392 k-points, bands at 88 k-points, spin-polarised): 43 s on 16 vCPUs (Intel Xeon).", "Together these used 2.0 vCPU-hours."]}}